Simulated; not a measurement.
{"pair": "Cr–Re", "atomic_numbers": [24, 75], "series": ["Short-range repulsion between Cr and another atom", "Short-range repulsion between Re and another atom"], "about": "The energy of two neutral atoms as they're pushed together, over that of the separate atoms in the same method. It sets how an ion scatters and slows in plasma etching, sputtering and implantation. Each value is that of the lowest electronic state found with the nuclei at rest. A real collision can be too fast to stay in that state, and can eject electrons, and in a solid the neighbours change the last few eV.", "method": "All-electron calculations in PySCF, spin-unrestricted, with scalar relativity (spin-free X2C), Gaussian nuclei, density fitting and no spin–orbit coupling. The basis is Dyall's uncontracted all-electron triple-zeta one, to which we added even-tempered diffuse functions, and d and f functions in its gaps. It has no counterpoise correction. Of the functionals, r²SCAN is the main one, and only ωB97M-V has a term for dispersion.", "search": "At each distance r²SCAN searched the spins and the numbers of filled σ, π, δ and φ orbitals, in the like double-zeta basis, with real orbitals and the symmetry C2v. It moved one electron at a time, tried the neighbouring distances' configurations and orbitals, and tried opposite spins on the two atoms. The other methods ranked up to twelve of its configurations within 2 eV of its lowest, in that basis. Its own lowest few and each of theirs were then run in the triple-zeta basis, where each method gives its lowest. They all start from r²SCAN's orbitals, so they can miss a state that it puts higher or lacks, as where Hartree–Fock would part the two spins further, or slide into another of the same symmetry. No solution's stability was tested, so one may be a saddle point, and too high. For each free atom, up to eight within 2 eV were run in every method. A d-block atom was also run from every high-spin filling of its s and d orbitals, and of their hybrids. Under about 100 eV, Hartree–Fock then made a like search of its own for the pair, and gives the lower of its two results. MP2 and CCSD(T) weren't run on that search's states.", "correlated_methods": "CCSD(T) is unrestricted MP2 in the triple-zeta basis, plus the difference between CCSD(T) and MP2 in the double-zeta one, without its highest empty orbitals. For the pair it's the lowest over the configurations that are lowest in r²SCAN, ωB97M-V or MP2. A run with an amplitude over 0.6 has broken down, and isn't counted, for the pair or for an atom. CCSD(T) also needs the same Hartree–Fock determinant in both bases. So under 100 eV it isn't given where a jump in the difference between their MP2 correlation energies suggests otherwise, as at about 0.2% of points. MP2 and CCSD(T) correlate the outer 39 of the 99 electrons, and are given only at distances where a gap still lies between those and the rest. In MP2 tests of four heavy pairs that freeze shallow shells, that raised the repulsion by up to 4% at 20 to 110 eV, and by up to 16% at a few eV.", "formulas": "ZBL, Kr–C and Molière aren't calculations of this pair. They're the general screened Coulomb formulas that simulators of sputtering and implantation use, with the last two on Firsov's screening length, as in SDTrimSP's manual (Mutzke et al., report IPP 2019-02).", "numerical_checks": "A sample of 89 pairs was searched again, about twice as widely. Atoms with open d shells are the hardest to search, and there is one such atom in 39 of those pairs, and two in 14. Of the sample's 1845 distances, the second search was over 0.05 eV lower at 5 (at worst by 0.08 eV, for Mg–La at 2.2 Å, or 4% of its energy of 2.11 eV), and the first at 4 (at worst by 0.12 eV, for Br–Zr at 2 Å, or 7.1% of its energy of -1.67 eV). At 24 test geometries of 12 pairs, a much finer grid, exact integrals on the same density, and dropping fewer nearly dependent functions each moved r²SCAN's repulsion by at most 0.004 eV, and at most 0.7%.", "lab_check": "This sort of pair hasn't been checked against measurements, which we have only for pairs of noble gases. Pairs of noble gases missed our check against 26 curves of 14 pairs, which were fitted to the scattering of fast beams between 1954 and 1974, and mostly come from one review (Leonas, Sov. Phys. Usp. 15, 266 (1973)). At the middles of those curves, from 0.4 to 78 eV, r²SCAN's closest approach is off by a mean 5.4% (the mark was 5%, the signed mean is +3.7% and the worst 13%), CCSD(T)'s by 5.4% and the ZBL formula's by 9.7%. In its changes between pairs, of a mean 0.61 Å, r²SCAN is off by 21% (the mark was a third), with the right sign in 219 of the 222 over 0.1 Å.", "doubts": ["All the methods lack spin–orbit coupling, which is strong in Re. In rough tests of six pairs with W, Pt, Pb or Bi (smeared r²SCAN without spin, in the double-zeta basis), it raised the repulsion by 8 to 48% at 2 to 5 eV, and moved it by up to 5% near 35 eV, and by at most 0.6% over 200 eV. So the last few eV are probably too low, and the free atom's spin needn't be the real one's.", "Some of these results are doubtful; see the notes after them."], "free_atoms_in_r²SCAN": {"Cr": {"spin": 6, "highest_filled_level_eV": -3.82}, "Re": {"spin": 5, "highest_filled_level_eV": -4.91}}, "energies_eV": [{"distance_Å": 0.3, "r²SCAN": 9955.8, "LDA": 9936.2, "PBE0": 9951.1, "ωB97M-V": 9955.4, "Hartree–Fock": 9960.2, "ZBL": 10842.7, "Kr–C": 10050.8, "Molière": 10744.9}, {"distance_Å": 0.35, "r²SCAN": 6627.2, "LDA": 6610.1, "PBE0": 6623.4, "ωB97M-V": 6627.1, "Hartree–Fock": 6632.8, "ZBL": 7252.7, "Kr–C": 6694.5, "Molière": 7496.1}, {"distance_Å": 0.4, "r²SCAN": 4503.3, "LDA": 4489.0, "PBE0": 4500.7, "ωB97M-V": 4503.0, "Hartree–Fock": 4509.2, "ZBL": 5021.9, "Kr–C": 4605.7, "Molière": 5390.9}, {"distance_Å": 0.45, "r²SCAN": 3137.6, "LDA": 3126.1, "PBE0": 3135.9, "ωB97M-V": 3137.7, "Hartree–Fock": 3142.9, "ZBL": 3574.6, "Kr–C": 3252.5, "Molière": 3961.6}, {"distance_Å": 0.5, "r²SCAN": 2247.2, "LDA": 2237.2, "PBE0": 2246.0, "ωB97M-V": 2247.7, "Hartree–Fock": 2252.7, "ZBL": 2602.2, "Kr–C": 2347.3, "Molière": 2957.7}, {"distance_Å": 0.6, "r²SCAN": 1219.3, "LDA": 1211.7, "PBE0": 1218.9, "ωB97M-V": 1220.5, "Hartree–Fock": 1226.2, "ZBL": 1453.1, "Kr–C": 1287.7, "Molière": 1705.0}, {"distance_Å": 0.7, "r²SCAN": 674.6, "LDA": 668.1, "PBE0": 674.3, "ωB97M-V": 675.2, "Hartree–Fock": 681.9, "ZBL": 855.3, "Kr–C": 744.9, "Molière": 1013.9}, {"distance_Å": 0.8, "r²SCAN": 376.0, "LDA": 371.0, "PBE0": 376.0, "ωB97M-V": 376.7, "Hartree–Fock": 383.0, "ZBL": 523.4, "Kr–C": 447.8, "Molière": 616.1}, {"distance_Å": 0.9, "r²SCAN": 214.4, "LDA": 210.1, "PBE0": 214.6, "ωB97M-V": 215.1, "Hartree–Fock": 221.7, "ZBL": 330.3, "Kr–C": 277.0, "Molière": 380.5}, {"distance_Å": 1.0, "r²SCAN": 124.1, "LDA": 120.2, "PBE0": 124.5, "ωB97M-V": 124.9, "Hartree–Fock": 132.2, "ZBL": 213.8, "Kr–C": 174.9, "Molière": 237.9}, {"distance_Å": 1.1, "r²SCAN": 71.68, "LDA": 67.9, "PBE0": 72.18, "ωB97M-V": 72.52, "Hartree–Fock": 80.63, "MP2": 67.23, "CCSD(T)": 71.62, "ZBL": 141.5, "Kr–C": 112.3, "Molière": 150.3}, {"distance_Å": 1.2, "r²SCAN": 40.55, "LDA": 36.79, "PBE0": 41.22, "ωB97M-V": 41.52, "Hartree–Fock": 50.45, "MP2": 34.78, "CCSD(T)": 40.34, "ZBL": 95.52, "Kr–C": 72.91, "Molière": 95.71}, {"distance_Å": 1.3, "r²SCAN": 21.91, "LDA": 18.18, "PBE0": 22.77, "ωB97M-V": 23.09, "Hartree–Fock": 32.52, "MP2": 14.68, "CCSD(T)": 21.65, "ZBL": 65.65, "Kr–C": 47.81, "Molière": 61.38}, {"distance_Å": 1.4, "r²SCAN": 11.05, "LDA": 7.369, "PBE0": 12.14, "ωB97M-V": 12.52, "Hartree–Fock": 21.54, "MP2": 2.183, "CCSD(T)": 10.77, "ZBL": 45.86, "Kr–C": 31.58, "Molière": 39.6}, {"distance_Å": 1.5, "r²SCAN": 4.98, "LDA": 1.33, "PBE0": 6.096, "ωB97M-V": 6.629, "Hartree–Fock": 14.97, "MP2": -5.413, "CCSD(T)": 4.723, "ZBL": 32.52, "Kr–C": 20.99, "Molière": 25.68}, {"distance_Å": 1.6, "r²SCAN": 1.746, "LDA": -1.931, "PBE0": 2.858, "ωB97M-V": 3.436, "Hartree–Fock": 10.69, "MP2": -2.764, "CCSD(T)": 2.122, "ZBL": 23.37, "Kr–C": 14.03, "Molière": 16.73}, {"distance_Å": 1.8, "r²SCAN": -0.805, "LDA": -3.775, "PBE0": 0.196, "ωB97M-V": 0.73, "Hartree–Fock": 5.594, "MP2": 0.918, "CCSD(T)": -0.529, "ZBL": 12.51, "Kr–C": 6.341, "Molière": 7.179}, {"distance_Å": 2.0, "r²SCAN": -1.476, "LDA": -3.678, "PBE0": -0.726, "ωB97M-V": -0.269, "Hartree–Fock": 3.04, "MP2": 0.018, "CCSD(T)": -1.099, "ZBL": 6.966, "Kr–C": 2.905, "Molière": 3.119}], "closest_approach": {"about": "The turning point of a head-on collision with that energy in the centre-of-mass frame, by interpolating each method's energies.", "values": [{"energy_eV": 1, "distance_Å": {"r²SCAN": 1.638, "LDA": 1.508, "PBE0": 1.713, "ωB97M-V": 1.769, "MP2": 1.411, "CCSD(T)": 1.658, "ZBL": 2.735, "Kr–C": 2.277, "Molière": 2.277}, "formulas'_errors_in_%_of_r²SCAN's_distance": {"ZBL": 67.0, "Kr–C": 39.1, "Molière": 39.0}, "of_the_methods_but_Hartree–Fock": {"spread_in_%_of_r²SCAN's_distance": 21.9, "against_ZBL": "all stop the atoms closer together"}}, {"energy_eV": 3, "distance_Å": {"r²SCAN": 1.553, "LDA": 1.466, "PBE0": 1.594, "ωB97M-V": 1.62, "MP2": 1.392, "CCSD(T)": 1.56, "ZBL": 2.307, "Kr–C": 1.992, "Molière": 2.009}, "formulas'_errors_in_%_of_r²SCAN's_distance": {"ZBL": 48.6, "Kr–C": 28.3, "Molière": 29.4}, "of_the_methods_but_Hartree–Fock": {"spread_in_%_of_r²SCAN's_distance": 14.7, "against_ZBL": "all stop the atoms closer together"}}, {"energy_eV": 10, "distance_Å": {"r²SCAN": 1.414, "LDA": 1.37, "PBE0": 1.429, "ωB97M-V": 1.436, "Hartree–Fock": 1.62, "MP2": 1.332, "CCSD(T)": 1.41, "ZBL": 1.875, "Kr–C": 1.685, "Molière": 1.721}, "formulas'_errors_in_%_of_r²SCAN's_distance": {"ZBL": 32.6, "Kr–C": 19.2, "Molière": 21.8}, "of_the_methods_but_Hartree–Fock": {"spread_in_%_of_r²SCAN's_distance": 7.3, "against_ZBL": "all stop the atoms closer together"}}, {"energy_eV": 30, "distance_Å": {"r²SCAN": 1.25, "LDA": 1.231, "PBE0": 1.254, "ωB97M-V": 1.256, "Hartree–Fock": 1.319, "MP2": 1.22, "CCSD(T)": 1.249, "ZBL": 1.524, "Kr–C": 1.413, "Molière": 1.464}, "formulas'_errors_in_%_of_r²SCAN's_distance": {"ZBL": 21.9, "Kr–C": 13.0, "Molière": 17.1}, "of_the_methods_but_Hartree–Fock": {"spread_in_%_of_r²SCAN's_distance": 2.9, "against_ZBL": "all stop the atoms closer together"}}, {"energy_eV": 100, "distance_Å": {"r²SCAN": 1.04, "LDA": 1.033, "PBE0": 1.04, "ωB97M-V": 1.041, "Hartree–Fock": 1.056, "ZBL": 1.188, "Kr–C": 1.127, "Molière": 1.19}, "formulas'_errors_in_%_of_r²SCAN's_distance": {"ZBL": 14.3, "Kr–C": 8.4, "Molière": 14.5}, "of_the_methods_but_Hartree–Fock": {"spread_in_%_of_r²SCAN's_distance": 0.8, "against_ZBL": "all stop the atoms closer together"}}, {"energy_eV": 300, "distance_Å": {"r²SCAN": 0.84, "LDA": 0.837, "PBE0": 0.84, "ωB97M-V": 0.84, "Hartree–Fock": 0.844, "ZBL": 0.922, "Kr–C": 0.883, "Molière": 0.95}, "formulas'_errors_in_%_of_r²SCAN's_distance": {"ZBL": 9.7, "Kr–C": 5.1, "Molière": 13.2}, "of_the_methods_but_Hartree–Fock": {"spread_in_%_of_r²SCAN's_distance": 0.4, "against_ZBL": "all stop the atoms closer together"}}, {"energy_eV": 1000, "distance_Å": {"r²SCAN": 0.633, "LDA": 0.632, "PBE0": 0.633, "ωB97M-V": 0.633, "Hartree–Fock": 0.634, "ZBL": 0.67, "Kr–C": 0.645, "Molière": 0.703}, "formulas'_errors_in_%_of_r²SCAN's_distance": {"ZBL": 5.7, "Kr–C": 1.9, "Molière": 11.0}, "of_the_methods_but_Hartree–Fock": {"spread_in_%_of_r²SCAN's_distance": 0.2, "against_ZBL": "all stop the atoms closer together"}}, {"energy_eV": 3000, "distance_Å": {"r²SCAN": 0.4565, "LDA": 0.456, "PBE0": 0.4564, "ωB97M-V": 0.4565, "Hartree–Fock": 0.4568, "ZBL": 0.4772, "Kr–C": 0.4621, "Molière": 0.4975}, "formulas'_errors_in_%_of_r²SCAN's_distance": {"ZBL": 4.5, "Kr–C": 1.2, "Molière": 9.0}, "of_the_methods_but_Hartree–Fock": {"spread_in_%_of_r²SCAN's_distance": 0.1, "against_ZBL": "all stop the atoms closer together"}}]}, "momentum_transfer_cross_section": {"about": "The classical scattering integral of 1 − cos θ over the impact area, at that energy in the centre-of-mass frame, by our own quadrature. A calculated curve counts only where it's positive, so the pair's attraction is left out. The nuclear stopping is the energy that the moving atom loses to one at rest, integrated over the impact area, and so is that area times half its loss in a head-on collision. It's for the elements' mean masses, and leaves out electronic stopping.", "values": [{"energy_eV": 100, "area_Å²": {"r²SCAN": 3.84, "LDA": 3.79, "PBE0": 3.83, "ωB97M-V": 3.83, "ZBL": 5.15, "Kr–C": 4.58, "Molière": 5.04}, "formulas'_errors_in_%_of_r²SCAN's_area": {"ZBL": 34.1, "Kr–C": 19.3, "Molière": 31.4}, "nuclear_stopping": {"Cr on Re": {"energy_in_the_laboratory_eV": 128, "eV_Å²": {"r²SCAN": 167.0, "ZBL": 225.0}}, "Re on Cr": {"energy_in_the_laboratory_eV": 458, "eV_Å²": {"r²SCAN": 600.0, "ZBL": 804.0}}}}, {"energy_eV": 300, "area_Å²": {"r²SCAN": 2.57, "LDA": 2.56, "PBE0": 2.57, "ωB97M-V": 2.57, "ZBL": 3.17, "Kr–C": 2.9, "Molière": 3.31}, "formulas'_errors_in_%_of_r²SCAN's_area": {"ZBL": 23.0, "Kr–C": 12.5, "Molière": 28.5}, "nuclear_stopping": {"Cr on Re": {"energy_in_the_laboratory_eV": 384, "eV_Å²": {"r²SCAN": 337.0, "ZBL": 415.0}}, "Re on Cr": {"energy_in_the_laboratory_eV": 1374, "eV_Å²": {"r²SCAN": 1210.0, "ZBL": 1480.0}}}}, {"energy_eV": 1000, "area_Å²": {"r²SCAN": 1.52, "LDA": 1.51, "PBE0": 1.52, "ωB97M-V": 1.52, "ZBL": 1.73, "Kr–C": 1.6, "Molière": 1.89}, "formulas'_errors_in_%_of_r²SCAN's_area": {"ZBL": 14.0, "Kr–C": 5.6, "Molière": 24.7}, "nuclear_stopping": {"Cr on Re": {"energy_in_the_laboratory_eV": 1279, "eV_Å²": {"r²SCAN": 663.0, "ZBL": 756.0}}, "Re on Cr": {"energy_in_the_laboratory_eV": 4581, "eV_Å²": {"r²SCAN": 2370.0, "ZBL": 2710.0}}}}, {"energy_eV": 3000, "area_Å²": {"r²SCAN": 0.835, "LDA": 0.833, "PBE0": 0.835, "ωB97M-V": 0.835, "ZBL": 0.916, "Kr–C": 0.856, "Molière": 1.01}, "formulas'_errors_in_%_of_r²SCAN's_area": {"ZBL": 9.7, "Kr–C": 2.5, "Molière": 21.0}, "nuclear_stopping": {"Cr on Re": {"energy_in_the_laboratory_eV": 3838, "eV_Å²": {"r²SCAN": 1090.0, "ZBL": 1200.0}}, "Re on Cr": {"energy_in_the_laboratory_eV": 13744, "eV_Å²": {"r²SCAN": 3920.0, "ZBL": 4300.0}}}}]}, "electronic_states": {"about": "In r²SCAN. The screening is the energy as a share of the bare nuclei's repulsion. The spin is the excess of electrons with one spin over those with the other, or 2S. Where S² is well over S(S + 1), the determinant mixes several spin states, and its spin needn't be the true ground state's. Other methods' spins are given where their lowest configuration's differs. A dipole is positive if the second atom's end is. The next configuration's energy is over the lowest's, and is given only where one that was run lies within 1 eV. It has to differ in its numbers of σ, π, δ or φ electrons, or of doubly filled orbitals.", "values": [{"distance_Å": 0.3, "screening": 0.115, "electrons": "35 σ, 42 π, 18 δ, 4 φ", "spin": 5, "S²": 8.77, "highest_filled_level_eV": -5.15, "dipole_D": 0.04, "next_configuration_eV": 0.75, "starts_tried": 17}, {"distance_Å": 0.35, "screening": 0.0895, "electrons": "35 σ, 42 π, 18 δ, 4 φ", "spin": 5, "S²": 8.76, "highest_filled_level_eV": -6.32, "dipole_D": 0.98, "starts_tried": 20}, {"distance_Å": 0.4, "screening": 0.0695, "electrons": "36 σ, 40 π, 19 δ, 4 φ", "spin": 1, "S²": 0.76, "highest_filled_level_eV": -4.83, "dipole_D": -1.4, "spin_in_other_methods": {"Hartree–Fock": 3}, "next_configuration_eV": 0.08, "starts_tried": 19}, {"distance_Å": 0.45, "screening": 0.0545, "electrons": "37 σ, 40 π, 18 δ, 4 φ", "spin": 3, "S²": 3.76, "highest_filled_level_eV": -3.69, "dipole_D": 0.8, "next_configuration_eV": 0.06, "starts_tried": 20}, {"distance_Å": 0.5, "screening": 0.0433, "electrons": "37 σ, 40 π, 18 δ, 4 φ", "spin": 3, "S²": 3.76, "highest_filled_level_eV": -3.49, "dipole_D": 1.05, "next_configuration_eV": 0.11, "starts_tried": 27}, {"distance_Å": 0.6, "screening": 0.0282, "electrons": "36 σ, 42 π, 17 δ, 4 φ", "spin": 3, "S²": 3.76, "highest_filled_level_eV": -2.5, "dipole_D": -0.05, "next_configuration_eV": 0.34, "starts_tried": 22}, {"distance_Å": 0.7, "screening": 0.0182, "electrons": "38 σ, 41 π, 16 δ, 4 φ", "spin": 1, "S²": 0.89, "highest_filled_level_eV": -3.67, "dipole_D": -1.52, "next_configuration_eV": 0.22, "starts_tried": 17}, {"distance_Å": 0.8, "screening": 0.0116, "electrons": "38 σ, 41 π, 16 δ, 4 φ", "spin": 1, "S²": 0.78, "highest_filled_level_eV": -3.28, "dipole_D": -1.69, "next_configuration_eV": 0.64, "starts_tried": 15}, {"distance_Å": 0.9, "screening": 0.00745, "electrons": "38 σ, 41 π, 16 δ, 4 φ", "spin": 1, "S²": 0.78, "highest_filled_level_eV": -3.27, "dipole_D": -1.67, "next_configuration_eV": 0.58, "starts_tried": 14}, {"distance_Å": 1.0, "screening": 0.00479, "electrons": "38 σ, 41 π, 16 δ, 4 φ", "spin": 1, "S²": 0.79, "highest_filled_level_eV": -3.32, "dipole_D": -1.75, "next_configuration_eV": 0.48, "starts_tried": 14}, {"distance_Å": 1.1, "screening": 0.00304, "electrons": "38 σ, 41 π, 16 δ, 4 φ", "spin": 1, "S²": 0.8, "highest_filled_level_eV": -3.31, "dipole_D": -1.77, "next_configuration_eV": 0.28, "starts_tried": 18}, {"distance_Å": 1.2, "screening": 0.00188, "electrons": "38 σ, 41 π, 16 δ, 4 φ", "spin": 1, "S²": 0.8, "highest_filled_level_eV": -3.24, "dipole_D": -1.67, "next_configuration_eV": 0.03, "starts_tried": 34}, {"distance_Å": 1.3, "screening": 0.0011, "electrons": "39 σ, 40 π, 16 δ, 4 φ", "spin": 1, "S²": 0.75, "highest_filled_level_eV": -3.44, "dipole_D": -0.09, "next_configuration_eV": 0.24, "starts_tried": 34}, {"distance_Å": 1.4, "screening": 0.000597, "electrons": "39 σ, 40 π, 16 δ, 4 φ", "spin": 1, "S²": 0.76, "highest_filled_level_eV": -3.53, "dipole_D": -0.02, "next_configuration_eV": 0.3, "starts_tried": 32}, {"distance_Å": 1.5, "screening": 0.000288, "electrons": "39 σ, 40 π, 16 δ, 4 φ", "spin": 1, "S²": 0.76, "highest_filled_level_eV": -3.61, "dipole_D": 0.06, "next_configuration_eV": 0.1, "starts_tried": 32}, {"distance_Å": 1.6, "screening": 0.000108, "electrons": "38 σ, 40 π, 17 δ, 4 φ", "spin": 1, "S²": 0.83, "highest_filled_level_eV": -2.52, "dipole_D": -2.21, "next_configuration_eV": 0.04, "starts_tried": 30}, {"distance_Å": 1.8, "screening": -5.59e-05, "electrons": "39 σ, 40 π, 16 δ, 4 φ", "spin": 1, "S²": 2.32, "highest_filled_level_eV": -3.75, "dipole_D": -0.57, "next_configuration_eV": 0.14, "starts_tried": 32}, {"distance_Å": 2.0, "screening": -0.000114, "electrons": "39 σ, 40 π, 16 δ, 4 φ", "spin": 1, "S²": 3.34, "highest_filled_level_eV": -3.79, "dipole_D": -0.88, "next_configuration_eV": 0.42, "starts_tried": 33}]}, "convergence_with_the_basis": [{"distance_Å": 0.45, "r²SCAN_eV": {"double_zeta": 3173.8, "triple_zeta": 3137.6, "quadruple_zeta": 3134.3}, "triple_over_quadruple_in_%": 0.1}, {"distance_Å": 0.8, "r²SCAN_eV": {"double_zeta": 385.5, "triple_zeta": 376.0, "quadruple_zeta": 374.7}, "triple_over_quadruple_in_%": 0.4}, {"distance_Å": 1.3, "r²SCAN_eV": {"double_zeta": 22.44, "triple_zeta": 21.91, "quadruple_zeta": 21.73}, "triple_over_quadruple_in_%": 0.8}, {"distance_Å": 1.6, "r²SCAN_eV": {"double_zeta": 1.87, "triple_zeta": 1.746, "quadruple_zeta": 1.684}, "triple_over_quadruple_in_%": 3.7}], "against_VASP": {"about": "How close VASP's PAW files can come. These are other runs than those above: r²SCAN without spin and with Fermi smearing of 0.3 eV, for the pair and its atoms, so that both codes treat spin and occupations alike. The values are free energies. VASP had its PBE-made files, a cubic box of 11 Å and the stated cutoff. Its error is against PySCF with all electrons, and includes those of its frozen cores, its overlapping spheres, its cutoff and its box, and that of PySCF's basis. The box's reached 3.5% in tests with Cs, at 3 eV. VASP's error is given as a percentage only where the all-electron repulsion is over 3 eV. A null is a run that didn't converge or finish, as VASP's may not where its spheres overlap far.", "values": [{"distance_Å": 1.0, "all_electrons_eV": 116.3, "VASP_eV": {"Cr and Re at 400 eV": 37.89, "Cr_pv and Re_pv at 400 eV": 150.8, "Cr_sv_GW and Re_sv_GW at 900 eV": 139.8}, "error_in_%": {"Cr and Re at 400 eV": -67.4, "Cr_pv and Re_pv at 400 eV": 29.7, "Cr_sv_GW and Re_sv_GW at 900 eV": 20.2}}, {"distance_Å": 1.1, "all_electrons_eV": 63.77, "VASP_eV": {"Cr and Re at 400 eV": 17.64, "Cr_pv and Re_pv at 400 eV": 86.39, "Cr_sv_GW and Re_sv_GW at 900 eV": 76.04}, "error_in_%": {"Cr and Re at 400 eV": -72.3, "Cr_pv and Re_pv at 400 eV": 35.5, "Cr_sv_GW and Re_sv_GW at 900 eV": 19.2}}, {"distance_Å": 1.2, "all_electrons_eV": 32.52, "VASP_eV": {"Cr and Re at 400 eV": 5.48, "Cr_pv and Re_pv at 400 eV": 46.82, "Cr_sv_GW and Re_sv_GW at 900 eV": 37.93}, "error_in_%": {"Cr and Re at 400 eV": -83.2, "Cr_pv and Re_pv at 400 eV": 44.0, "Cr_sv_GW and Re_sv_GW at 900 eV": 16.6}}, {"distance_Å": 1.3, "all_electrons_eV": 13.9, "VASP_eV": {"Cr and Re at 400 eV": -1.494, "Cr_pv and Re_pv at 400 eV": 22.65, "Cr_sv_GW and Re_sv_GW at 900 eV": 15.96}, "error_in_%": {"Cr and Re at 400 eV": -110.7, "Cr_pv and Re_pv at 400 eV": 62.9, "Cr_sv_GW and Re_sv_GW at 900 eV": 14.8}}, {"distance_Å": 1.4, "all_electrons_eV": 3.022, "VASP_eV": {"Cr and Re at 400 eV": -5.468, "Cr_pv and Re_pv at 400 eV": 8.159, "Cr_sv_GW and Re_sv_GW at 900 eV": 3.753}, "error_in_%": {"Cr and Re at 400 eV": -280.9, "Cr_pv and Re_pv at 400 eV": 170.0, "Cr_sv_GW and Re_sv_GW at 900 eV": 24.2}}, {"distance_Å": 1.5, "all_electrons_eV": -3.099, "VASP_eV": {"Cr and Re at 400 eV": -7.733, "Cr_pv and Re_pv at 400 eV": -0.169, "Cr_sv_GW and Re_sv_GW at 900 eV": -2.798}}, {"distance_Å": 1.6, "all_electrons_eV": -6.325, "VASP_eV": {"Cr and Re at 400 eV": -8.797, "Cr_pv and Re_pv at 400 eV": -4.643, "Cr_sv_GW and Re_sv_GW at 900 eV": -6.162}}, {"distance_Å": 1.8, "all_electrons_eV": -8.282, "VASP_eV": {"Cr and Re at 400 eV": -8.983, "Cr_pv and Re_pv at 400 eV": -7.674, "Cr_sv_GW and Re_sv_GW at 900 eV": -8.209}}, {"distance_Å": 2.0, "all_electrons_eV": -7.7, "VASP_eV": {"Cr and Re at 400 eV": -7.929, "Cr_pv and Re_pv at 400 eV": -7.465, "Cr_sv_GW and Re_sv_GW at 900 eV": -7.655}}, {"distance_Å": 2.2, "all_electrons_eV": -6.421, "VASP_eV": {"Cr and Re at 400 eV": -6.497, "Cr_pv and Re_pv at 400 eV": -6.305, "Cr_sv_GW and Re_sv_GW at 900 eV": -6.379}}]}, "notes_on_the_results": {"doubts": ["At 1.6 Å a coupled-cluster amplitude is over 0.25, so one determinant describes the pair poorly, and MP2 and CCSD(T) are less sure there.", "At 1.2, 1.3, 1.4, 1.5, 1.6 Å MP2 is over 1.5 eV and over 10% from CCSD(T), so its second order isn't enough there."]}, "run_times": ["a free atom's levels in PySCF, in r²SCAN and then Hartree–Fock, to choose its frozen core, 2 runs (1 atoms): 7 to 19 s each on 16 vCPUs (AMD EPYC).", "all-electron runs of a free atom in PySCF: a search of its configurations in r²SCAN, and then LDA, PBE0, ωB97M-V, Hartree–Fock, MP2 and CCSD(T), 2 runs (1 atoms): 27 to 233 s each on 16 vCPUs (AMD EPYC, Intel Xeon).", "all-electron runs of the pair at each distance in PySCF: a search of its configurations in r²SCAN, and then LDA, PBE0, ωB97M-V, Hartree–Fock, MP2 and CCSD(T) (2 atoms): 12,574 s on 32 vCPUs (AMD EPYC).", "a search of the pair's configurations, in all-electron Hartree–Fock in PySCF (2 atoms): 5,355 s on 16 vCPUs (Intel Xeon).", "all-electron runs of a free atom in PySCF, from each high-spin filling of its s and d orbitals: r²SCAN, LDA, PBE0, ωB97M-V, Hartree–Fock, MP2 and CCSD(T), 2 runs (1 atoms): 72 to 267 s each on 16 vCPUs (Intel Xeon).", "all-electron r²SCAN single points without spin in PySCF, of the pair and its atoms (2 atoms): 498 s on 16 vCPUs (Intel Xeon)."]}